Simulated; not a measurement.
{"formula": "Sc2AlF9", "space_group": "P-3m1", "property": "relaxed structure and formation energy", "method": {"name": "r²SCAN", "program": "dft", "known_error": "On oxides and halides in our tests, it missed measured formation enthalpies by 0.07 eV per atom and volumes by 1% on average. Its competing phases and elements may have used any of our builds. Put on one zero, their energies agreed within 0.13 meV per atom in nine of ten, but about one magnetic run in fifty ended in another state."}, "notes": ["The hull is built from a list of measured and predicted phases of these elements, in the same method. Most of those were relaxed by a learned potential and then loosely by DFT, which in a few left the potential's cell as it was.", "In our tests the cohesive energies of 22 transition metals missed by 0.4 eV per atom on average, and a compound carries its elements' errors in proportion.", "A label such as F1 counts that element's sites, in the structure's order.", "The formation energy is relative to hcp Sc (ferromagnetic in r²SCAN, unlike the real metal; the moments lower that metal by about 40 meV per Sc atom), fcc Al and F₂ molecules.", "Our list of phases has no other structure of this formula, so none was compared.", "The gap of a halide in r²SCAN is typically 25 to 35% too narrow, by our tests."], "caution": "Some of these results are doubtful; see the notes after them.", "structure": {"cell": {"a": 5.486, "c": 6.748}, "sites": [["Sc", "2d", "1/3", "2/3", 0.3188], ["Al", "1a", 0, 0, 0], ["F", "3f", 0.5, 0, 0.5], ["F", "6i", 0.1561, 0.8439, 0.1531]], "relaxed_in": "r²SCAN", "before_relaxation": {"source": "a calculated one, made by putting other elements into a structure from the Materials Project or the Crystallography Open Database and relaxing it with the learned potential PET-OMat", "space_group": "P-3m1", "cell": {"a": 5.518, "c": 6.879}, "sites": [["Sc", "2d", "1/3", "2/3", 0.3195], ["Al", "1a", 0, 0, 0], ["F", "3f", 0.5, 0, 0.5], ["F", "6i", 0.1567, 0.8433, 0.153]]}}, "values": {"formation_energy_eV_per_atom": -4.125, "energy_above_hull_meV_per_atom": 6, "cohesive_energy_eV_per_atom": 5.75, "band_gap_eV": 7.14, "gap_is_direct": false, "least_direct_gap_eV": 7.18, "density_g_per_cm3": 2.72, "volume_Å3_per_atom": 14.66, "magnetic_order": "none", "dimensions_of_bonding": 3, "is_polar": false, "nearest_neighbours_Å": {"Al–F": 1.81, "Sc–F": 2.0}, "neighbours": {"Sc": "6 F (3 at 2.00 and 3 at 2.02 Å) [ScF₆ octahedron]", "Al": "6 F at 1.81 Å [AlF₆ octahedron]", "F1": "2 Sc at 2.00 Å (180° apart)", "F2": "1 Al at 1.81 Å and 1 Sc at 2.02 Å (Al–F–Sc 179°)"}, "shortest_distances_of_other_pairs_Å": {"Sc–Al": 3.83}, "lowest_mixture_of_other_formulas": [{"formula": "ScAlF6", "space_group": "R-3", "share_of_atoms": 0.667, "formation_energy_eV_per_atom": -4.068, "structure_is_from": "Alexandria"}, {"formula": "ScF3", "space_group": "Pm-3m", "share_of_atoms": 0.333, "formation_energy_eV_per_atom": -4.256, "structure_is_from": "the Materials Project"}], "energy_above_that_mixture_meV_per_atom": 6}, "notes_on_the_results": {"notes": ["A learned potential took the relaxation's first steps, and DFT finished it. Its relaxation looked for no distortion of lower symmetry, except any that an order of spins or orbitals brings. A separate calculation of its harmonic phonons, in the same method, gave an imaginary mode. That may mean that the crystal would distort at 0 K. These values are for the structure as given.", "Through its 6 F, Sc shares corners with 3 Sc (Sc–F–Sc 180°) and 3 Al. Through its 6 F, Al shares corners with 6 Sc.", "No moments survive from a start with parallel spins.", "The band gap is indirect, from A to Γ. The least direct gap lies at A."]}, "run_times": {"relaxation_and_ground_state": ["The learned potential PET-MAD, first guess at the structure, which DFT may not use (12 atoms): 10 s on 4 vCPUs (Intel Xeon).", "r²SCAN single point, 2 runs (12 atoms): 7 s (288 k-points) and 13 s (72 k-points, spin-polarised) on 4 vCPUs (AMD EPYC).", "r²SCAN relaxation (12 atoms, 72 k-points, 6 steps): 14 s on 4 vCPUs (AMD EPYC).", "r²SCAN single point with band energies, 2 runs (12 atoms, 72 k-points): 8 s (bands at 7 k-points) and 9 s (bands at 38 k-points) on 4 vCPUs (AMD EPYC).", "Together these used 4.1 vCPU-minutes."]}}